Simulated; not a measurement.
{"formula": "Sr2InRuO6", "space_group": "C2/m", "property": "magnetic ordering temperature, exchange couplings and magnons", "method": {"name": "r²SCAN fit to collinear orders' energies, with a classical Monte Carlo", "program": "The DFT code and UppASD 6.0.2", "known_error": "On insulators in our tests, it came within a quarter of the measured ordering temperature for 8 of 17, and was mostly too high."}, "notes": ["These values belong to the calculated collinear order, which may well not be the real one, and another order would have others.", "The couplings are from the energies of collinear orders, with the relaxed crystal held. 18 runs were made, in cells of up to 40 atoms. The k-meshes have 16 to 36 points.", "The Curie–Weiss temperature is much rougher than an ordering temperature, and can have the wrong sign where couplings compete.", "A coupling's neighbours are the number of such pairs that an atom of its first site has, on average.", "With the same couplings, quantum spins S would have mean-field and Curie–Weiss temperatures (S + 1)/S times as large as these classical ones.", "The remaining notes are on the crystal's structure and ground state.", "r²SCAN can choose the wrong magnetic order, or give one to a crystal that really has none."], "caution": "Some of these results are doubtful; see the notes after them.", "values": {"neel_temperature_K": null, "mean_field_temperature_K": null, "curie_weiss_temperature_K": -101, "model_keeps_the_order": null, "magnon_bandwidth_meV": null, "mean_spins_with_what_they_induce_μB": {"Ru": 3.0}, "chief_couplings": [{"pair": "Ru–Ru", "distance_Å": 5.66, "neighbours": 2, "spins": "opposed", "J_meV": -5.12}, {"pair": "Ru–Ru", "distance_Å": 5.66, "neighbours": 4, "spins": "half opposed", "J_meV": -0.82}, {"pair": "Ru–Ru", "distance_Å": 5.7, "neighbours": 4, "spins": "half opposed", "J_meV": -2.08}, {"pair": "Ru–Ru", "distance_Å": 5.75, "neighbours": 2, "spins": "opposed", "J_meV": -2.16}]}, "structure": {"cell": {"a": 9.804, "b": 5.669, "c": 5.749, "beta": 125.32}, "sites": [["Sr", "4i", 0.2485, 0, 0.7411], ["In", "2a", 0, 0, 0], ["Ru", "2d", 0, 0.5, 0.5], ["O", "4i", 0.2624, 0, 0.1879], ["O", "8j", 0.0411, 0.2593, 0.3043]], "relaxed_in": "r²SCAN", "starting_structure": "a calculated one, made by putting other elements into a structure from the Materials Project or the Crystallography Open Database and relaxing it with the learned potential PET-OMat"}, "ground_state": {"method": "r²SCAN", "program": "dft", "energy_above_hull_meV_per_atom": 0, "magnetic_order": "antiferromagnetic"}, "notes_on_the_results": {"notes": ["They are fitted to E = −Σ J e·e over pairs of unit vectors, so a positive J favours parallel spins. There are 6 couplings, out to 8.1 Å, which take in those of longer bonds. Of the couplings, 2 are too small to tell from none, and taken as none. The fit misses the energies by 0.37 meV per spin, where those energies span 21 meV per spin. So large a misfit could hide weak couplings that matter, so the results are rough.", "All of one atom's couplings add up to: Ru +14.6 meV. In such a sum each counts as positive where it favours this order. In the model, parallel spins lie 20 meV per spin above this order, with the structure held.", "Cooled in UppASD, the model ends in a spiral or canted state, 0.15 meV per spin below this order. That gain is 2.1% of the cooled state's energy. In that state the Ru–Ru pairs at 5.66 Å that are opposed in this order have a mean cosine of −0.42, and the Ru–Ru pairs at 5.70 Å that are parallel in this order have a mean cosine of −0.14. The gain is under twice what the fit misses its own energies by, so it doesn't show which state is really lower.", "In a classical Monte Carlo (UppASD) the cooled state orders at 27 K, against 57 K in mean field. Since that state isn't the collinear order that was calculated, neither of its temperatures is given as a value.", "The remaining notes are on the crystal's structure and ground state.", "Without a U, the gap in r²SCAN of a compound with moments on an open d shell can be several times too narrow.", "The ground state leaves out spin–orbit coupling, which is strong on Ru, and can change or remove the moments, and with them the order and any gap."]}, "run_times": {"this_property": ["r²SCAN single point, 12 runs (spin-polarised): from 5 s (20 atoms, 36 k-points) to 15 s (40 atoms, 16 k-points) on 16 vCPUs (AMD EPYC), summing to 2.0 min.", "r²SCAN single point, 6 runs (20 atoms, spin-polarised): from 17 s (32 k-points) to 22 s (36 k-points) on 4 vCPUs (AMD EPYC), summing to 1.9 min.", "UppASD, classical Heisenberg Monte Carlo temperature scan with the model's ground state (2 spins and 12 couplings per cell, supercells of some thousands of spins): 91 s on 16 vCPUs (AMD EPYC).", "Together these used 65 vCPU-minutes."]}}